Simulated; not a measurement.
{"formula": "YPdBi", "space_group": "P6_3mc", "property": "orbital make-up of the electronic states", "method": {"name": "r²SCAN, with Löwdin's projections of the states", "program": "our DFT code", "known_error": "In our tests on 61 crystals, our DFT code and VASP agreed within 0.05 eV on a centre and 1 point on a share nine times in ten, but another choice of orbitals often changes a share by 10 to 60% of itself, and typically moves a centre by 0.1 eV, or by 0.3 for an early metal's d and 0.7 for a metal's p."}, "notes": ["Our DFT code projects the states on free atoms' orbitals, made orthogonal by Löwdin's method, and our own script averages over energy, so counts and shares are approximate.", "A shell's centre is the mean energy of the middle 80% of its filled states, over all its element's atoms, and its marks are the means around their 10% and 90% points. Its count includes its share of the bonds, so a formally empty shell has one too.", "Energies are from the Fermi level, and states are counted down to −12 eV, or −17 for Y 4d, Bi 6s and Bi 6p. A shell may have gaps between its marks, so its centre is a mean and needn't be a level. Weight in a distant band can pull a mark far out, and the centre too.", "Densities of states are of both spins, and are converged to about 5%, except beside narrow peaks and in dips. Those at the Fermi level are averaged over about 0.1 eV, so beside a steep edge they take in its tail.", "The rest of the states lies in shells that aren't named, such as most elements' outer s, or in no orbital, as between the atoms. Most metals' empty p shells aren't projected on, so their neighbours' counts and shares take in part of that weight.", "The d shell of Y is wide enough to take in part of the neighbours' states, so its weight in the filled states and at the Fermi level can be too high.", "These states are calculated without spin–orbit coupling, which would split Bi 6p."], "caution": "Some of these results are doubtful; see the notes after them.", "structure": {"cell": {"a": 4.666, "c": 7.624}, "sites": [["Y", "2a", 0, 0, 0], ["Pd", "2b", "1/3", "2/3", 0.1518], ["Bi", "2b", "1/3", "2/3", 0.7697]], "relaxed_in": "r²SCAN", "starting_structure": "a calculated one from the Alexandria database"}, "values": {"filled_shells": {"Y 4d": {"electrons_per_atom": 2.0, "centre_eV": -3.07, "lower_mark_eV": null, "upper_mark_eV": -1.2}, "Pd 4d": {"electrons_per_atom": 9.3, "centre_eV": -3.76, "lower_mark_eV": -4.8, "upper_mark_eV": -2.3}, "Bi 6s": {"electrons_per_atom": 1.6, "centre_eV": -12.01, "lower_mark_eV": -12.3, "upper_mark_eV": -8.9}, "Bi 6p": {"electrons_per_atom": 3.7, "centre_eV": -3.62, "lower_mark_eV": -5.5, "upper_mark_eV": -1.5}}, "states_at_the_fermi_level_per_eV_per_atom": 0.076, "mean_states_per_eV_per_atom_in_ranges_from_the_fermi_level": {"−1.5 to 0 eV": 0.23, "−0.3 to 0 eV": 0.024, "0 to 0.3 eV": 0.39, "0 to 1.5 eV": 0.58}, "shares_at_the_fermi_level_percent": {"Y 4d": 60, "Bi 6p": 17, "Pd 4d": 13, "Bi 6s": 2, "the rest": 8}, "states_at_the_fermi_level_per_eV_per_atom_of_its_element": {"Y 4d": 0.14, "Pd 4d": 0.029, "Bi 6s": 0.005, "Bi 6p": 0.04}}, "ground_state": {"method": "r²SCAN", "program": "our DFT code", "energy_above_hull_meV_per_atom": 91, "magnetic_order": "none"}, "notes_on_the_results": {"notes": ["Part of Y 4d lies far down, among the s bands, which pull its lower mark down to −7.7 eV, so that isn't given as a value.", "Averaged over about 0.1 eV, the curve that gives the ranges' means has 0.164 at its own Fermi level, so the figures at the Fermi level depend much on how the states are smeared and sampled.", "Within 1.5 eV of the Fermi level the density of states, per eV and atom and averaged over about 0.1 eV, is highest (1.11) at +1.00 eV. It stays above half of that from +0.78 to +1.23 eV. Within 1.5 eV of the Fermi level it is lowest (0.019) at −0.20 eV.", "The remaining notes are on the crystal's structure and ground state.", "The crystal lies 91 meV per atom above another structure of this formula, one from the Materials Project in space group F-43m.", "Spin–orbit coupling takes the ground state's density of states at the Fermi level from 0.08 to 0.06 per eV per atom."]}, "run_times": {"this_property": ["Our DFT code, r²SCAN single point with density of states (6 atoms, 405 k-points, 2,304-point k-mesh for the density of states): 1.7 min on 4 vCPUs (Intel Xeon)."]}}